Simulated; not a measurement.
{"formula": "BiCu2GaSe4", "space_group": "I-42m", "property": "Raman spectrum", "method": {"name": "harmonic modes at Γ, from force constants by displacements in r²SCAN+rVV10, and Born charges and Raman tensors by perturbation theory in r²SCAN, with Placzek's formula for a powder's areas at 532 nm and 300 K, off resonance", "program": "The DFT code, with our own scripts for the modes, their symmetries and their areas", "known_error": "In our tests on 40 insulators, half of 110 measured Raman lines were met within 1.4%, and nine in ten within 7%; the line of largest area was the one that is measured strongest in 8 of 10 crystals (whose spectra we took from memory), and no efficiency was set against a measured one."}, "notes": ["Strongest means of largest area. Widths aren't calculated, and a narrow line may stand taller.", "Only a few kinds of bond are examined in naming a mode's motion, so it may also stretch others.", "Copper's filled 3d levels lie too high in r²SCAN, which often makes the gap far too narrow, so the electrons' response may be several times too large.", "The vibrations are calculated without spin–orbit coupling, which can shift them with such heavy atoms.", "Stability away from Γ wasn't calculated.", "The remaining notes are on the crystal's structure and ground state.", "The ground state's two gaps alone don't show whether spin–orbit coupling has inverted the bands.", "r²SCAN+rVV10 puts Cu's and Ag's filled d levels too high, so such a compound's gap is typically 0.6 to 1.1 eV too narrow, and can close.", "With spin–orbit coupling a gap in r²SCAN+rVV10 is usually too narrow, unless the bands are inverted, so it needn't be nearer the real one than the gap without."], "caution": "Some of these results are doubtful; see the notes after them.", "values": {"lines_allowed_by_symmetry": 14, "strongest_line_cm-1": 171, "strongest_line_percent_of_area": 36, "strongest_line_efficiency_1e-9_per_cm_per_sr": 9500, "total_efficiency_1e-9_per_cm_per_sr": 27000, "lines": [{"frequency_cm-1": 30, "symmetry": "E", "area_percent_of_strongest": null, "kinetic_energy_and_motion": "Se 42%, Cu 29%, Bi 29%"}, {"frequency_cm-1": 53, "symmetry": "B1", "area_percent_of_strongest": "<1", "kinetic_energy_and_motion": "Cu 81%, Se 19%"}, {"frequency_cm-1": 58, "symmetry": "B2", "area_percent_of_strongest": 47, "kinetic_energy_and_motion": "Bi 48%, Se 27%, Ga 16%"}, {"frequency_cm-1": 84, "symmetry": "E", "area_percent_of_strongest": 10, "kinetic_energy_and_motion": "Cu 37%, Se 36%, Ga 26%"}, {"frequency_cm-1": 128, "symmetry": "B2", "area_percent_of_strongest": "<1", "kinetic_energy_and_motion": "Cu 73%, Se 18%; stretches Cu–Se"}, {"frequency_cm-1": 138, "symmetry": "E", "area_percent_of_strongest": 1, "kinetic_energy_and_motion": "Se 42%, Bi 39%"}, {"frequency_cm-1": 153, "symmetry": "E", "area_percent_of_strongest": "<1", "kinetic_energy_and_motion": "Cu 58%, Se 30%; stretches Cu–Se"}, {"frequency_cm-1": 171, "symmetry": "A1", "area_percent_of_strongest": 100, "kinetic_energy_and_motion": "Se 100%"}, {"frequency_cm-1": 174, "symmetry": "B2", "area_percent_of_strongest": 14, "kinetic_energy_and_motion": "Se 74%, Bi 22%"}, {"frequency_cm-1": 183, "symmetry": "B1", "area_percent_of_strongest": 6, "kinetic_energy_and_motion": "Se 81%, Cu 19%; stretches Cu–Se"}, {"frequency_cm-1": 186, "symmetry": "E", "area_percent_of_strongest": 61, "kinetic_energy_and_motion": "Se 53%, Cu 44%; stretches Cu–Se"}, {"frequency_cm-1": 193, "symmetry": "A1", "area_percent_of_strongest": 38, "kinetic_energy_and_motion": "Se 100%"}, {"frequency_cm-1": 229, "symmetry": "E", "area_percent_of_strongest": 1, "kinetic_energy_and_motion": "Se 53%, Ga 46%; stretches Ga–Se"}, {"frequency_cm-1": 241, "symmetry": "B2", "area_percent_of_strongest": "<1", "kinetic_energy_and_motion": "Ga 63%, Se 37%; stretches Ga–Se"}], "optical_modes_by_where_symmetry_allows_them": {"Raman": "2A1 + 2B1", "Raman and infrared": "4B2 + 6E", "neither Raman nor infrared": "A2"}, "mean_electronic_permittivity": 10.67}, "structure": {"cell": {"a": 5.908, "c": 11.109}, "sites": [["Bi", "2a", 0, 0, 0], ["Cu", "4d", 0, 0.5, 0.25], ["Ga", "2b", 0, 0, 0.5], ["Se", "8i", 0.2191, 0.2191, 0.3574]], "relaxed_in": "r²SCAN+rVV10", "starting_structure": "a calculated one from the Alexandria database"}, "ground_state": {"method": "r²SCAN+rVV10", "program": "dft", "energy_above_hull_meV_per_atom": 89, "magnetic_order": "none"}, "notes_on_the_results": {"notes": ["Its lines under 50 cm⁻¹ aren't counted among the strongest, in the shares or in the efficiencies. They lie close to the laser's own line, and their areas go nearly as the inverse square of an unsure frequency. As calculated, and in percent of the strongest line above 50 cm⁻¹, the area is 5 at 30 cm⁻¹.", "In the vibration at 171 cm⁻¹, with the largest move of an atom taken as 0.1 Å, the first-order changes of length include +0.03 Å for Cu–Se (2.42 Å long) and −0.10 Å for Bi–Se (2.83 Å long).", "With a least direct gap of only 0.84 eV in r²SCAN+rVV10, the Raman strengths are rough, and in our test a gap of 1.2 eV gave ZnO the wrong strongest line. They grow fast as a gap narrows, so any error in the gap shows in them, and a laser of 2.33 eV that is near the real gap, or above it, gives other strengths, by resonance.", "Polar modes are given at their transverse frequencies, with only the Raman area that is scattered within about 15 cm⁻¹ of those. Their longitudinal and oblique waves scatter at other frequencies, up to 246 cm⁻¹, and are left out of the lines, the total and the shares."]}, "run_times": {"this_property": ["r²SCAN+rVV10 finite-difference Γ-point phonons with their ground state (8 atoms, 147 k-points): 31 s on 16 vCPUs (AMD EPYC).", "r²SCAN DFPT permittivity and Born charges with their ground state (8 atoms, 147 k-points, further k-points of its own for the field's response): 32 s on 16 vCPUs (Intel Xeon).", "r²SCAN DFPT Raman tensors and χ⁽²⁾ with their ground state (8 atoms, 4×4×4 k-mesh, 7×7×7 k-mesh for the density and further k-points of its own for the field's response): 3.6 min on 16 vCPUs (Intel Xeon).", "Together these used 75 vCPU-minutes."]}}